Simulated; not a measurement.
{"formula": "MnIr5Ga4", "space_group": "P4/mmm", "property": "electric field gradients and quadrupole couplings", "method": {"name": "r²SCAN", "program": "dft", "known_error": "These runs use the DFT code's usual PAW data, as the ground state did."}, "notes": ["The gradients are for atoms at rest. Vzz is the tensor's principal value of largest size. A coupling is the size of eQVzz/h, for the isotope's tabulated quadrupole moment Q (Stone, IAEA, INDC(NDS)-0833, 2021). A site's number counts its element's sites in the structure's order.", "Spin–orbit coupling is left out, which can move the gradients at and beside Ir. In our tests it moved some heavy elements' by next to nothing, and Bi's in Bi₂Se₃ by over half.", "The gradients are those of the magnetic state, whose order, uneven filling of the orbitals or slight distortion can give a site a gradient or an asymmetry that the structure's symmetry forbids. Where it makes a site's atoms differ, the largest is given. An NQR line leaves out the hyperfine field of that order, which would split it.", "The remaining notes are on the crystal's structure and ground state.", "r²SCAN can give a metal moments that are too large, or that the real one lacks, and can choose the wrong order."], "caution": "Some of these results are doubtful; see the notes after them.", "structure": {"cell": {"a": 3.034, "c": 15.102}, "sites": [["Mn", "1a", 0, 0, 0], ["Ir", "1d", 0.5, 0.5, 0.5], ["Ir", "2h", 0.5, 0.5, 0.1043], ["Ir", "2h", 0.5, 0.5, 0.3017], ["Ga", "2g", 0, 0, 0.1974], ["Ga", "2g", 0, 0, 0.3994]], "relaxed_in": "r²SCAN", "starting_structure": "a calculated one from the Alexandria database"}, "values": {"sites": {"Mn": {"Vzz_1e21_V_per_m2": 1.83, "asymmetry": 0.0, "isotope": "55Mn", "quadrupole_coupling_size_MHz": 14.6, "highest_NQR_line_MHz": 4.37}, "Ir1": {"Vzz_1e21_V_per_m2": -4.05, "asymmetry": 0.0, "Vzz_axis": "along c", "isotope": "191Ir", "quadrupole_coupling_size_MHz": 79.9, "highest_NQR_line_MHz": 39.9}, "Ir2": {"Vzz_1e21_V_per_m2": 3.0, "asymmetry": 0.0, "Vzz_axis": "along c", "isotope": "191Ir", "quadrupole_coupling_size_MHz": 59.2, "highest_NQR_line_MHz": 29.6}, "Ir3": {"Vzz_1e21_V_per_m2": -4.53, "asymmetry": 0.0, "Vzz_axis": "along c", "isotope": "191Ir", "quadrupole_coupling_size_MHz": 89.4, "highest_NQR_line_MHz": 44.7}, "Ga1": {"Vzz_1e21_V_per_m2": -0.52, "asymmetry": 0.0, "isotope": "69Ga", "quadrupole_coupling_size_MHz": 2.17, "highest_NQR_line_MHz": 1.09}, "Ga2": {"Vzz_1e21_V_per_m2": 0.12, "asymmetry": 0.0, "isotope": "69Ga", "quadrupole_coupling_size_MHz": 0.503, "highest_NQR_line_MHz": 0.251}}}, "ground_state": {"method": "r²SCAN", "program": "dft", "energy_above_hull_meV_per_atom": 22, "magnetic_order": "antiferromagnetic"}, "notes_on_the_results": {"notes": ["At Ir2, a coarser mesh of k-points changes the gradient by 12%.", "By Löwdin's projections in the DFT code, Ir1's d orbitals hold 8.14 electrons, and dxy + dx²−y² − (dxz + dyz)/2 − dz² is +0.01, with z along the axis of Vzz; Ir2's d orbitals hold 8.18 electrons, and dxy + dx²−y² − (dxz + dyz)/2 − dz² is −0.01, with z along the axis of Vzz; Ir3's d orbitals hold 8.14 electrons, and dxy + dx²−y² − (dxz + dyz)/2 − dz² is 0.00, with z along the axis of Vzz. These counts move charge from anions to cations, so they compare only between sites with like neighbours, and to about 0.03 electron. A positive imbalance makes Vzz more positive, but uneven p orbitals, which aren't counted, often outweigh it.", "The gradient at Ir1, Ir2 and Ir3 is less sure than the known error says.", "At Mn, Ga1 and Ga2, a coarser mesh of k-points may change the gradient by up to a quarter, or by 0.04 × 10²¹ V/m² where it is small."]}, "run_times": {"this_property": ["r²SCAN single point with electric field gradients (20 atoms, 900 k-points, spin-polarised): 87 s on 16 vCPUs (Intel Xeon).", "r²SCAN single point with electric field gradients on a coarser k-mesh as a check (20 atoms, 324 k-points, spin-polarised): 4.1 min on 4 vCPUs (Intel Xeon).", "r²SCAN single point (20 atoms, 338 k-points, spin-polarised): 99 s on 16 vCPUs (Intel Xeon).", "Together these used 66 vCPU-minutes."]}}